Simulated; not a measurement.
{"formula": "Y5Mn2C7", "space_group": "Cmmm", "property": "electric field gradients and quadrupole couplings", "method": {"name": "r²SCAN", "program": "dft", "known_error": "In our tests on 74 crystals, none a known magnet or with a U, 83 quadrupole couplings lay typically 10% from the measured ones, but small ones can be far off, and in four salts with nearly degenerate d orbitals Fe's Mössbauer splittings were mostly 1.6 to 3 times too large."}, "notes": ["The gradients are for atoms at rest. Vzz is the tensor's principal value of largest size. A coupling is the size of eQVzz/h, for the isotope's tabulated quadrupole moment Q (Stone, IAEA, INDC(NDS)-0833, 2021). A site's number counts its element's sites in the structure's order.", "The gradients are those of the magnetic state, whose order, uneven filling of the orbitals or slight distortion can give a site a gradient or an asymmetry that the structure's symmetry forbids. Where it makes a site's atoms differ, the largest is given. An NQR line leaves out the hyperfine field of that order, which would split it.", "The remaining notes are on the crystal's structure and ground state.", "r²SCAN can give a metal moments that are too large, or that the real one lacks, and can choose the wrong order."], "values": {"sites": {"Y1": {"Vzz_1e21_V_per_m2": 6.6, "asymmetry": 0.02}, "Y2": {"Vzz_1e21_V_per_m2": 10.1, "asymmetry": 0.07}, "Mn": {"Vzz_1e21_V_per_m2": -7.38, "asymmetry": 0.23, "Vzz_axis": "along a", "isotope": "55Mn", "quadrupole_coupling_size_MHz": 58.9, "highest_NQR_line_MHz": 17.5}, "C1": {"Vzz_1e21_V_per_m2": -4.39, "asymmetry": 0.09}, "C2": {"Vzz_1e21_V_per_m2": 1.09, "asymmetry": 0.51}, "C3": {"Vzz_1e21_V_per_m2": -0.89, "asymmetry": 0.14}, "C4": {"Vzz_1e21_V_per_m2": -2.01, "asymmetry": 0.04}}}, "structure": {"cell": {"a": 7.86, "b": 14.459, "c": 3.496}, "sites": [["Y", "2a", 0, 0, 0], ["Y", "8q", 0.2073, 0.3669, 0.5], ["Mn", "4i", 0, 0.2104, 0], ["C", "2b", 0.5, 0, 0], ["C", "4e", 0.25, 0.25, 0], ["C", "4g", 0.3294, 0, 0], ["C", "4j", 0, 0.1256, 0.5]], "relaxed_in": "r²SCAN", "starting_structure": "a guess, made by putting other elements into a structure that a learned potential had relaxed, and scaling its cell"}, "ground_state": {"method": "r²SCAN", "program": "dft", "energy_above_hull_meV_per_atom": 61, "magnetic_order": "antiferromagnetic"}, "notes_on_the_results": {"notes": ["By Löwdin's projections, Mn's d orbitals hold 5.51 electrons, and dxy + dx²−y² − (dxz + dyz)/2 − dz² is −0.09, with z along the axis of Vzz. These counts move charge from anions to cations, so they compare only between sites with like neighbours, and to about 0.03 electron. A positive imbalance makes Vzz more positive, but uneven p orbitals, which aren't counted, often outweigh it.", "At Y1, Y2, C1, C2, C3 and C4, a coarser mesh of k-points may change the gradient by up to a quarter, or by 0.04 × 10²¹ V/m² where it is small."]}, "run_times": {"this_property": ["r²SCAN single point with electric field gradients, 2 runs (14 atoms, spin-polarised): 43 s (440 k-points) and 86 s (936 k-points) on 16 vCPUs (AMD EPYC).", "r²SCAN single point (14 atoms, 448 k-points, spin-polarised): 66 s on 16 vCPUs (AMD EPYC).", "Together these used 52 vCPU-minutes."]}}